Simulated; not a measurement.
{"formula": "ThCoGa", "space_group": "P-62m", "property": "electron–phonon coupling and superconductivity", "method": {"name": "Harmonic phonons and their coupling to the electrons by linear response in r²SCAN, without spin–orbit coupling, and then the isotropic Eliashberg equations, with an assumed μ* of 0.13, the conventional value (arXiv:cond-mat/9604124), which we take at the phonons' root mean square energy", "program": "dft", "known_error": "In our tests on 39 superconductors it gave 0.3 to 5.5 times the measured transition temperature, and typically 1.3 times, on 20 its λ was typically 1.5 times the value inferred from experiment, and a few metals that hardly superconduct, or don't, got transitions of up to 12 K."}, "notes": ["The mesh of phonons stands for a supercell 12 Å wide. The electrons' smearing of 0.4 eV, with which the phonons were calculated, can hide a weak charge-density wave. For the sums over the Fermi surface, the phonons and their coupling were interpolated onto a much denser mesh.", "Spin–orbit coupling is left out, which may matter with Th.", "Our own script gets the gap at 0 K, which is Δ and not 2Δ, from the isotropic transition by Mitrović's fit, the coherence length from that gap, and the penetration depth from λ and the plasma energy, as means over directions for a crystal without defects.", "The remaining notes are on the crystal's structure and ground state.", "r²SCAN puts the magnetic metals Cr, Fe and Co too low in energy beside many of their compounds, so one that has been made can seem unstable, most of all where that element is among its competing phases."], "caution": "Some of these results are doubtful; see the notes after them.", "structure": {"cell": {"a": 6.957, "c": 3.979}, "sites": [["Th", "3f", 0.4199, 0, 0], ["Co", "1a", 0, 0, 0], ["Co", "2d", "1/3", "2/3", 0.5], ["Ga", "3g", 0.7715, 0, 0.5]], "relaxed_in": "r²SCAN", "starting_structure": "a calculated one from the Open Quantum Materials Database"}, "values": {"electron_phonon_coupling_lambda": 0.48, "lambda_by_the_element_that_moves": {"Th": 0.2, "Co": 0.18, "Ga": 0.1}, "three_lowest_branches_share_of_lambda_percent": 18, "most_strongly_coupled_share_of_the_zone_that_gives_half_of_lambda_percent": 46, "superconducting_temperature_K": 0.76, "superconducting_temperature_at_other_mu_star_K": {"0.10": 1.4, "0.16": 0.36}, "superconducting_temperature_anisotropic_K": 0.78, "superconducting_temperature_by_mcmillans_formula_K": 0.86, "superconducting_temperature_by_allen_and_dynes_formula_K": 0.87, "superconducting_gap_meV": 0.12, "london_penetration_depth_nm": 76, "coherence_length_nm": 410, "sommerfeld_coefficient_with_phonon_enhancement_mJ_per_K2_per_mol_of_formula_units": 6.8, "states_of_both_spins_at_fermi_level_per_eV_per_atom": 0.65, "plasma_energy_eV": 3.2, "root_mean_square_fermi_speed_1e6_m_per_s": 0.33, "coupling_weighted_logarithmic_mean_phonon_energy_meV": 12, "coupling_weighted_root_mean_square_phonon_energy_meV": 14, "lambda_times_mean_square_phonon_energy_meV2": 97, "phonon_energy_below_which_half_of_lambda_lies_meV": 13, "highest_phonon_energy_meV": 31}, "ground_state": {"method": "r²SCAN", "program": "dft", "energy_above_hull_meV_per_atom": 25, "magnetic_order": "none"}, "notes_on_the_results": {"notes": ["The anisotropic transition temperature is from equations that let the gap vary over the Fermi surface, and follow the density of states away from the Fermi level. At a quarter of that temperature, the middle 90% of the states at the Fermi level have gaps of 0.091 to 0.134 meV, a spread of 38% of their mean. With a transition under 1 K, that spread is unsure, and isn't among the values.", "With an eighth of the points on the mesh for the Fermi surface, λ comes out within 1%, and the transition within 0.1 K. The full mesh's density of states is within 3% of the converged one. The phonons' own mesh wasn't refined. At q = (0, 0, 0.5) and q = (0.5, 0, 0.5) in the reciprocal axes of the cell that is given, where a distortion would double the primitive cell, the phonons are merely interpolated, so an instability there could be missed.", "The remaining notes are on the crystal's structure and ground state.", "The crystal lies 25 meV per atom above another structure of this formula, one built by analogy with a form of CeCoGa, in space group C2/m."]}, "run_times": {"this_property": ["r²SCAN single point, 2 runs (9 atoms): 11 s (96 k-points) and 27 s (637 k-points) on 4 vCPUs (Intel Xeon).", "r²SCAN relaxation (9 atoms, 270 k-points, 2 steps): 25 s on 4 vCPUs (Intel Xeon).", "r²SCAN DFPT electron–phonon coupling with its ground state, Boltzmann resistivity and Eliashberg equations (9 atoms, 324 k-points, 12-point q-mesh, 6,144-point fine k- and q-mesh): 18 min on 60 vCPUs (Intel Xeon).", "Together these used 18 vCPU-hours."]}}